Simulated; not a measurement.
{"formula": "Rh2Zn", "space_group": "C2/m", "property": "optical response and colour of a metal", "method": {"name": "r²SCAN", "program": "dft", "known_error": "In our tests on 21 metals, its reflectance near 633 nm missed the measured one by 4 percentage points in the median, but by 19 to 28 in copper, TiN and AuAl₂, and in an earlier test by 38 in VN."}, "notes": ["The spectrum is that of independent particles, without local fields or spin–orbit coupling. The free electrons' damping isn't calculated, but taken as 0.1 eV. The transitions between bands are smeared by 0.1 eV, and their lifetimes, which would smooth peaks and dips, are left out.", "A reflectance is a flat surface's at normal incidence, and the colour is that of its mirror reflection in daylight. They and ε are means over polarisations. The film is free-standing and has that mean ε, and the sunlight is AM1.5G. The sphere is far smaller than the wavelength, and a value for a range is a mean over photon energy.", "The lowest plasmon is taken as the first energy at which ε₁ rises through zero with an ε₂ under 2, or under 5 if that zero is sharp. The strongest peak of energy loss can lie far higher. Over 8 eV ε₁ often grazes zero, so the plasmon can be many eV wide, and another zero could have counted. Its energy hasn't been tested against measurement."], "values": {"unscreened_plasma_energy_of_free_electrons_eV": 4.22, "least_unscreened_plasma_energy_over_polarisations_eV": 2.77, "polarisation_of_plasmon_and_onset": "in the direction in which the crystal conducts best", "lowest_plasmon_eV": 22.5, "interband_onset_eV": null, "reflectance_percent": {"450 nm": 66, "550 nm": 68, "633 nm": 68, "650 nm": 69}, "permittivity_at_633_nm": {"ε1": -11, "ε2": 33}, "interband_ε2": {"0.5 eV": 110, "0.75 eV": 65, "1 eV": 56, "1.25 eV": 50, "1.5 eV": 45, "2 eV": 32, "3 eV": 15, "5 eV": 6.4}, "plasmonic_quality_−ε1/ε2_at_633_nm": 0.35, "colour_CIELAB": {"L*": 86, "a*": 0, "b*": 2, "C*": 2}, "sunlight_absorbed_by_an_opaque_piece_percent": 31, "daylight_through_a_10_nm_film_percent": 14, "width_of_hyperbolic_range_eV": 0.0, "absorption_of_a_small_sphere_in_water_um2_per_um3": {"400 to 700 nm": 11, "700 to 1350 nm": 2.9}, "mean_interband_ε2_from_800_to_2500_nm": 60}, "structure": {"cell": {"a": 9.724, "b": 2.728, "c": 6.399, "beta": 105.76}, "sites": [["Rh", "4i", 0.1392, 0, 0.0195], ["Rh", "4i", 0.1938, 0, 0.635], ["Zn", "4i", 0.4712, 0, 0.6961]], "relaxed_in": "r²SCAN", "starting_structure": "a calculated one from the Alexandria database"}, "ground_state": {"method": "r²SCAN", "program": "dft", "energy_above_hull_meV_per_atom": 75, "magnetic_order": "none"}, "notes_on_the_results": {"notes": ["The free electrons' plasma energy is 4.22 eV (5.4 along b, 4.1 at 32° from c and 2.8 at 16° from a). The plasmon is given for light polarised in the direction in which the crystal conducts best. That polarisation's ε₁ first rises through zero at 11.90 eV, but with an ε₂ of 2.1 that is too damped to count as a plasmon. With such a loss a zero counts only if its width is under a fifth of its energy, and this one's width is 6.34 eV. The lowest zero that is sharp, or has little loss, is the plasmon at 22.50 eV.", "For light polarised in the direction in which the crystal conducts best, the ε₂ of the transitions between bands is already over 1 at 0.3 eV, the lowest energy that is looked at, so no onset is given. A clear window, in which it stays under 1 just above the plasmon, is looked for only where the plasmon lies under 5 eV.", "The absorption of a small sphere of it in water has no strong, clear peak between 0.5 and 5 eV, but rises to 82 μm² per μm³ by 5 eV. The sphere's plasmon needs ε₁ near −3.5 and a small ε₂.", "From 0.3 eV, the lowest energy that is looked at, to 1.73 eV, ε₁ is negative for one polarisation and positive for another. But to count as hyperbolic it has to be larger in size than ε₂ in both, and no such range is 0.05 eV wide. Within that stretch it comes nearest at 0.96 eV, where ε is −24 + 66i along b and 17 + 55i at 27° from a."]}, "run_times": {"this_property": ["r²SCAN single point with independent-particle optics (6 atoms, 768 k-points, 384-point k-mesh for the optics, 95 bands, k·p interpolation between the k-points): 1.8 min on 4 vCPUs (Intel Xeon)."]}}